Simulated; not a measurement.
{"formula": "CaCdI4", "space_group": "C2/m", "property": "orbital make-up of the electronic states", "method": {"name": "r²SCAN+rVV10, with Löwdin's projections of the states", "program": "our DFT code", "known_error": "In our tests on 61 crystals, our DFT code and VASP agreed within 0.05 eV on a centre and 1 point on a share nine times in ten, but another choice of orbitals often changes a share by 10 to 60% of itself, and typically moves a centre by 0.1 eV, or by 0.3 for an early metal's d and 0.7 for a metal's p."}, "notes": ["Our DFT code projects the states on free atoms' orbitals, made orthogonal by Löwdin's method, and our own script averages over energy, so counts and shares are approximate.", "A shell's centre is the mean energy of the middle 80% of its filled states, over all its element's atoms, and its marks are the means around their 10% and 90% points. Its count includes its share of the bonds, so a formally empty shell has one too.", "In our tests against measurement (in arXiv:1505.05245 and arXiv:2007.11150), r²SCAN put the d states of Zn and Cd 1.6 to 3.2 eV too high.", "Energies are from the valence-band top, and states are counted down to −17 eV. A shell may have gaps between its marks, so its centre is a mean and needn't be a level. Weight in a distant band can pull a mark far out, and the centre too.", "The shares of the highest filled and the lowest empty state are means over any states that are degenerate with them. Those within 0.3 eV can differ, since a flatter band nearby can outweigh that state.", "The empty d shell of Ca is projected on for the shares, and not for the counts.", "The d shell of Ca is wide enough to take in part of the neighbours' states, so its weight in the filled states can be too high.", "These states are calculated without spin–orbit coupling, which would split I 5p.", "The remaining notes are on the crystal's structure and ground state.", "The gap of a halide in r²SCAN+rVV10 is typically 25 to 35% too narrow, by our tests.", "With spin–orbit coupling a gap in r²SCAN+rVV10 is usually too narrow, so it needn't be nearer the real one than the gap without."], "caution": "Some of these results are doubtful; see the notes after them.", "values": {"filled_shells": {"Cd 4d": {"electrons_per_atom": 10.0, "centre_eV": -7.61, "lower_mark_eV": -7.7, "upper_mark_eV": -7.6}, "I 5p": {"electrons_per_atom": 5.6, "centre_eV": -1.28, "lower_mark_eV": -2.7, "upper_mark_eV": -0.3}}, "shares_within_0.3_eV_of_the_valence_band_top_percent": {"I 5p": 97, "Cd 4d": 2, "Ca 3d": 1, "the rest": 1}, "shares_within_0.3_eV_of_the_conduction_band_bottom_percent": {"I 5p": 24, "Ca 3d": 12, "the rest": 64}, "shares_of_the_highest_filled_state_percent": {"I 5p": 99, "the rest": 1}, "shares_of_the_lowest_empty_state_percent": {"I 5p": 22, "Ca 3d": 14, "the rest": 64}}, "structure": {"cell": {"a": 15.834, "b": 4.347, "c": 7.547, "beta": 118.46}, "sites": [["Ca", "2a", 0, 0, 0], ["Cd", "2d", 0, 0.5, 0.5], ["I", "4i", 0.125, 0, 0.469], ["I", "4i", 0.3731, 0, 0.05]], "relaxed_in": "r²SCAN+rVV10", "starting_structure": "a calculated one from the Alexandria database"}, "ground_state": {"method": "r²SCAN+rVV10", "program": "our DFT code", "energy_above_hull_meV_per_atom": 13, "magnetic_order": "none"}, "notes_on_the_results": {"notes": ["The rest of the states lies in shells that aren't named, such as most elements' outer s, or in no orbital, as between the atoms. At the conduction-band bottom it is so large that the named shells are a poor description. Most metals' empty p shells aren't projected on, so their neighbours' counts and shares take in part of that weight."]}, "run_times": {"this_property": ["Our DFT code, r²SCAN+rVV10 single point with density of states, 2 runs (6 atoms, 144 k-points, 1,764-point k-mesh for the density of states): 17 to 29 s each on 16 vCPUs.", "Of these, the runs added for the analysis of the shells (methods run: r²SCAN+rVV10) used 4.5 vCPU-minutes.", "Of these, the runs added for the analysis of the band edges (methods run: r²SCAN+rVV10) used 7.7 vCPU-minutes.", "A calculation may also rest on runs that weren't added for it."]}}